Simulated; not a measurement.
{"formula": "NpHIBr", "space_group": "R3m", "property": "Mössbauer parameters", "of": {"nucleus": "237Np"}, "method": {"name": "r²SCAN+rVV10", "program": "dft", "known_error": "In our tests its isomer shifts missed 6 measured ones by 6 mm/s on average, of a range of 92."}, "notes": ["The parameters are for atoms at rest. They are calculated with harder PAW data than usual. Velocities are for the γ ray of 59.54 keV. The coupling is eQVzz, for the ground level's tabulated quadrupole moment Q of +3886 mb (Stone, IAEA, INDC(NDS)-0833, 2021).", "The isomer shift is against NpAl₂, from the density at the nucleus by a straight line that is fitted to the measured shifts of 6 sites. So few sites, of which only one is in a metal, make the known error itself unsure. The one of Np(VI) was missed by 16 mm/s when it was left out of the fit. We haven't compared this nucleus's calculated couplings with measured ones.", "Spin–orbit coupling is left out, which can move the gradients at and beside Np and I. In our tests it moved some heavy elements' by next to nothing, and Bi's in Bi₂Se₃ by over half.", "The gradients are those of the magnetic state, whose order, uneven filling of the orbitals or slight distortion can give a site a gradient or an asymmetry that the structure's symmetry forbids.", "The remaining notes are on the crystal's structure and ground state.", "A partly filled 5f shell has several states in r²SCAN, and a calculation can end in one that is up to 0.1 eV per atom above the lowest, with another gap and another ranking of the magnetic orders.", "The ground state's moments on neptunium are the spins alone, without the orbital moments that spin–orbit coupling brings. The real moments on neptunium, and their order, may be quite different, or they may vanish.", "r²SCAN puts the filled 5f levels of neptunium too high and the empty ones too low, so the real gap may be much wider than r²SCAN's, as it was by 1.5 to 2 eV in our tests of three dioxides.", "With spin–orbit coupling a gap in r²SCAN+rVV10 is usually too narrow, so it needn't be nearer the real one than the gap without.", "r²SCAN+rVV10 can choose the wrong magnetic order, or give one to a crystal that really has none."], "values": {"sites": {"Np": {"isomer_shift_mm_per_s": 29, "quadrupole_coupling_mm_per_s": null}}}, "structure": {"cell": {"a": 4.031, "c": 22.191}, "sites": [["Np", "3a", 0, 0, 0], ["H", "3a", 0, 0, 0.336], ["I", "3a", 0, 0, 0.7654], ["Br", "3a", 0, 0, 0.5805]], "relaxed_in": "r²SCAN+rVV10", "starting_structure": "a calculated one from the Alexandria database"}, "ground_state": {"method": "r²SCAN+rVV10", "program": "dft", "energy_above_hull_meV_per_atom": 0, "magnetic_order": "antiferromagnetic"}, "notes_on_the_results": {"notes": ["At Np the calculation gives a quadrupole coupling eQVzz of +32.05 mm/s, from Vzz = +16.4 along c and η = 0.04, with Vzz in 10²¹ V/m².", "No quadrupole coupling is given as a value, since the f shell may be partly filled, and this calculation can't be relied on for which of its orbitals are filled.", "No hyperfine field is given, since at Np it usually comes mostly from the 5f electrons' orbital moment, which needs spin–orbit coupling."]}, "run_times": {"this_property": ["r²SCAN+rVV10 single point with electric field gradients (16 atoms, 128 k-points, spin-polarised, 800 eV cutoff): 6.8 min on 16 vCPUs (Intel Xeon)."]}}